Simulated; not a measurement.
{"formula": "Mg3ZrNi8", "space_group": "P3m1", "property": "relaxed structure and formation energy", "method": {"name": "r²SCAN", "program": "dft", "known_error": "On alloys and other crystals with few anions or none in our tests, it missed measured formation enthalpies by 0.05 eV per atom and volumes by 1.5% on average. Its competing phases and elements may have used any of our builds. Put on one zero, their energies agreed within 0.13 meV per atom in nine of ten, but about one magnetic run in fifty ended in another state."}, "notes": ["A learned potential took the relaxation's first steps, and DFT finished it. No distortion of lower symmetry was looked for, except any that an order of spins or orbitals brings, so the crystal may be unstable against one.", "The hull is built from a list of measured and predicted phases of these elements, in the same method. Most of those were relaxed by a learned potential and then loosely by DFT, which in a few left the potential's cell as it was.", "In our tests the cohesive energies of 22 transition metals missed by 0.4 eV per atom on average, and a compound carries its elements' errors in proportion.", "The states at the Fermi level are averaged over about 0.1 eV.", "A label such as Mg1 counts that element's sites, in the structure's order.", "The formation energy is relative to hcp Mg, ω-Zr (lower in r²SCAN than its usual form) and ferromagnetic fcc Ni."], "caution": "Some of these results are doubtful; see the notes after them.", "structure": {"cell": {"a": 4.791, "c": 7.834}, "sites": [["Mg", "1a", 0, 0, 0], ["Mg", "1a", 0, 0, 0.3666], ["Mg", "1b", "1/3", "2/3", 0.4762], ["Zr", "1b", "1/3", "2/3", 0.8534], ["Ni", "1c", "2/3", "1/3", 0.4262], ["Ni", "1c", "2/3", "1/3", 0.9267], ["Ni", "3d", 0.4983, 0.5017, 0.1747], ["Ni", "3d", 0.8351, 0.1649, 0.6771]], "relaxed_in": "r²SCAN", "before_relaxation": {"source": "a calculated one from the Alexandria database", "space_group": "P3m1", "cell": {"a": 4.846, "c": 7.9}, "sites": [["Mg", "1a", 0, 0, 0], ["Mg", "1a", 0, 0, 0.3666], ["Mg", "1b", "1/3", "2/3", 0.4765], ["Zr", "1b", "1/3", "2/3", 0.8547], ["Ni", "1c", "2/3", "1/3", 0.4266], ["Ni", "1c", "2/3", "1/3", 0.927], ["Ni", "3d", 0.4981, 0.5019, 0.1748], ["Ni", "3d", 0.8353, 0.1647, 0.6777]]}}, "values": {"formation_energy_eV_per_atom": -0.257, "energy_above_hull_meV_per_atom": 18, "cohesive_energy_eV_per_atom": 4.26, "band_gap_eV": 0.0, "states_at_fermi_level_per_eV_per_atom": 0.72, "unenhanced_sommerfeld_coefficient_mJ_per_K2_per_mol_of_atoms": 1.69, "density_g_per_cm3": 6.76, "volume_Å3_per_atom": 12.98, "magnetic_order": "none", "dimensions_of_bonding": 3, "is_polar": true, "nearest_neighbours_Å": {"Ni–Ni": 2.37, "Mg–Ni": 2.73, "Zr–Ni": 2.77}, "neighbours": {"Mg1": "12 Ni (6 at 2.76, 3 at 2.83 and 3 at 2.88 Å), 1 Mg at 2.87 Å and 3 Zr at 3.00 Å", "Mg2": "12 Ni (3 at 2.79, 3 at 2.81 and 6 at 2.83 Å) and 4 Mg (1 at 2.87 and 3 at 2.90 Å)", "Mg3": "12 Ni (3 at 2.73, 3 at 2.79 and 6 at 2.87 Å), 3 Mg at 2.90 Å and 1 Zr at 2.95 Å", "Zr": "12 Ni (6 at 2.77, 3 at 2.83 and 3 at 2.87 Å) and 4 Mg (1 at 2.95 and 3 at 3.00 Å)", "Ni1": "6 Ni (3 at 2.41 and 3 at 2.42 Å) and 6 Mg (3 at 2.79 and 3 at 2.81 Å) [icosahedron]", "Ni2": "6 Ni (3 at 2.39 and 3 at 2.40 Å), 3 Mg at 2.83 Å and 3 Zr at 2.83 Å [icosahedron]", "Ni3": "6 Ni (2 at 2.37, 1 at 2.39 and 3 at 2.42 Å), 5 Mg (1 at 2.73, 2 at 2.76 and 2 at 2.83 Å) and 1 Zr at 2.87 Å [icosahedron]", "Ni4": "6 Ni at 2.37 to 2.42 Å, 2 Zr at 2.77 Å and 4 Mg (1 at 2.79, 2 at 2.87 and 1 at 2.88 Å) [icosahedron]"}, "lowest_mixture_of_other_formulas": [{"formula": "MgNi2", "space_group": "P6_3/mmc", "share_of_atoms": 0.5, "formation_energy_eV_per_atom": -0.167, "structure_is_from": "the Materials Project"}, {"formula": "MgZrNi4", "space_group": "F-43m", "share_of_atoms": 0.5, "formation_energy_eV_per_atom": -0.383, "structure_is_by_analogy": true}], "energy_above_that_mixture_meV_per_atom": 18}, "notes_on_the_results": {"notes": ["Another structure of this formula, one from Alexandria in space group R3m, lies 14 meV per atom below the crystal. That structure has a formation energy of −0.271 eV per atom and 13.0 Å³ per atom, and is listed with 12 atoms in its primitive cell. On its own mesh of k-points, that structure's gap is zero in r²SCAN.", "No lower state came from starting with parallel or opposed spins. The relaxation ended with a net 0.17 μB in its cell of 12 atoms, which counts as only a trace, so the final run had no spin."]}, "run_times": {"relaxation_and_ground_state": ["The learned potential PET-OMat, first guess at the structure, which DFT may not use (12 atoms): 9 s on 4 vCPUs (AMD EPYC).", "r²SCAN single point, 10 runs (12 atoms): from 15 s (243 k-points, light settings) to 49 s (243 k-points, spin-polarised, light settings) on 4 vCPUs (Intel Xeon), summing to 6.0 min.", "r²SCAN single point, 3 runs (spin-polarised, light settings): from 20 s (12 atoms, 243 k-points) to 39 s (24 atoms, 144 k-points) on 16 vCPUs (AMD EPYC), summing to 87 s.", "r²SCAN relaxation, 2 runs (12 atoms, 288 k-points, spin-polarised, 5 steps): 25 to 53 s each on 16 vCPUs.", "r²SCAN single point with band energies (12 atoms, 320 k-points, bands at 190 k-points): 16 s on 16 vCPUs (AMD EPYC).", "Together these used 73 vCPU-minutes."]}}